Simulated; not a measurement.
{"formula": "HgP2", "space_group": "P4_32_12", "property": "point defect", "of": {"defect": "interstitial H"}, "method": {"name": "r²SCAN supercell at one k-point, searched from several starting structures in PBEsol, corrected for its size, and set against HSE06's band edges", "program": "VASP 6.6.1, with our DFT code for the band edges and the permittivity, and pydefect 0.10.1 for the correction"}, "notes": ["Charges from +1 to −1 were calculated, in a supercell of 96 atoms whose images lie 10.6 Å apart. There, at one mean-value k-point, away from Γ, VASP relaxed 14 defect structures with PBEsol, and then, with r²SCAN, the best at each charge that the defect held. A relaxation stops, often at its first step in the second functional, once it is predicted to gain under 4 meV more in the first or 8 meV in the second, and that gain is counted. One that runs out of steps may have up to 50 meV left. The size correction (after Kumagai and Oba) uses a static permittivity of 15.4 to 15.8 by axis.", "H₂ is taken as no richer than at 1000 K and 1 bar, and all else is at 0 K.", "Only its likeliest places were calculated, so a lower one may have been missed. Only the nearest neighbours are listed, so longer bonds may be left out.", "The remaining notes are on the crystal's structure and ground state.", "The gap in r²SCAN is typically 20 to 30% too narrow, by our tests."], "caution": "Some of these results are doubtful; see the notes after them.", "structure": {"cell": {"a": 5.291, "c": 19.747}, "sites": [["Hg", "8b", 0.1294, 0.3486, 0.2047], ["P", "8b", 0.0181, 0.0192, 0.6257], ["P", "8b", 0.1892, 0.708, 0.4343]], "relaxed_in": "r²SCAN", "starting_structure": "a guess, made by putting other elements into another crystal's structure, and relaxing or resizing it with learned potentials"}, "values": {"host_band_gap_eV": 1.82, "stable_charges": [1, -1], "transition_levels": [{"charges": "+1/-1", "above_valence_band_eV": 1.18, "below_conduction_band_eV": 0.63}], "formation_energy_with_fermi_level_at_valence_band_top_eV": {"+1": 0.48, "0": 2.22, "-1": 2.85}, "formation_energy_with_fermi_level_in_mid_gap_eV": 1.39, "growth_for_these_energies": {"favours_the_defect": "most", "chemical_potentials_from_elements_at_0_K_eV": {"H": -0.71}, "in_equilibrium_with": ["H₂ gas at 1000 K and 1 bar"]}}, "ground_state": {"method": "r²SCAN", "program": "our DFT code", "energy_above_hull_meV_per_atom": 0, "magnetic_order": "none"}, "notes_on_the_results": {"notes": ["Aligned by the mean electrostatic potential, HSE06's valence-band top lies 0.25 eV below r²SCAN's, and its conduction-band bottom 0.20 eV above r²SCAN's, whose gap is 1.36 eV with the supercell's settings. These values leave out spin–orbit coupling, which hardly changes the ground state's gap. Unless it is said below, a deep level stays put while those edges move, so its depth changes by that edge's shift.", "The level (+1/−1) takes more than one electron at once (negative U), and there the charge 0 lies 0.56 eV higher.", "At a charge of +1, it has 1 P at 1.42 Å. At a charge of −1, it has 1 P at 1.44 Å.", "H is bonded at −1 as it is at +1, so it isn't a hydride there, and the two electrons are on the host.", "Another form of this crystal is 3 meV per atom lower, so this one may be unstable to a distortion that this supercell can't hold."], "on_the_method": {"known_error": "This sort of defect wasn't checked systematically, but donors' levels deeper than 0.1 eV were 0.4 eV from measured ones on average, and anion vacancies' 0.6 eV; formation energies were 0.5 eV off for Schottky and Frenkel pairs, nearly all in halides, and a like calculation of neutral oxygen vacancies was 0.8 eV off."}}, "run_times": {"this_property": ["Our DFT code, r²SCAN single point (24 atoms, 18 k-points): 10 s on 4 vCPUs (AMD EPYC).", "Our DFT code, HSE06 single point with band energies (24 atoms, 36 k-points, bands at 2 k-points): 2.8 min on 32 vCPUs (Intel Xeon).", "Our DFT code, r²SCAN single point with band energies (24 atoms, 36 k-points, bands at 4 k-points): 19 s on 4 vCPUs (AMD EPYC).", "Our DFT code, r²SCAN DFPT Γ-point phonons, permittivity and Born charges with their ground state (24 atoms, 50 k-points, further k-points of its own for the field's response): 3.1 min on 16 vCPUs (AMD EPYC).", "pydefect, finite-size charge corrections, 14 runs: 2 to 3 s each on 4 vCPUs, summing to 33 s.", "Its runs, timed or not, include those on the perfect crystal, and any on an element, but not those behind its hull of competing phases."]}}